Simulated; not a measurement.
{"material": "monolayer ZrNCl on Sn(100)", "family": "contacts to monolayer semiconductors", "design": {"channel": "ZrNCl", "contact": "Sn", "face": null}, "system": "monolayer ZrNCl on Sn(100)", "channel": "ZrNCl", "contact": "Sn", "contact_structure": "white tin", "contact_face": "(100)", "method": "One unstrained sheet on a slab of the contact, relaxed in r²SCAN+rVV10 by our DFT code, with 0.1 eV of Gaussian smearing, from a structure that the learned potential PET-MAD had chosen and relaxed. The free sheet's HSE06 band edges, with spin–orbit shifts from r²SCAN in VASP, are placed by the electrostatic potential at the sheet's innermost atoms. The values are the cells' weighted mean.", "check_against_measurements": {"summary": "Against published spectra of 18 monolayers on clean conductors (such as those of Bruix et al.), hole barriers were 0.20 eV off (root mean square, and 0.64 at worst), and the change from one channel to another 0.13 eV off, while three monolayer transistors' electron barriers (Xing et al. and Liu et al.) were 0.16 to 0.63 eV under the calculated ones. The change from one contact to another is much less sure: in those spectra it was 0.23 eV off, no better than predicting no change (0.20), and in devices, mostly of thicker flakes that were calculated as one sheet, it was 0.34 eV off against 0.42, a gain that rests on one laboratory's series, with only 5 of 14 large calculated changes measured at half their size or more. One more measured contact gave no result, as its relaxation didn't settle. A later comparison, with one spectrum each of MoSSe, WSSe, PtTe₂, phosphorene, arsenene and PbI₂ (such as that of Sakano et al.), was worse: their hole barriers were 0.38 eV off (0.73 for phosphorene), and a change of channel 0.41 eV, against 0.73 for predicting none. Beyond those, only the dichalcogenides of Mo and W, PtSe₂, InSe and GaSe were compared. The other properties, the metallic compounds and most of the other contacts weren't.", "properties": {"electron barrier": {"bar": "missed, with an error of 0.23 eV in a change of contact in spectra, against 0.20 for predicting no change, though it met the bar in devices and, over all the spectra, for a change of channel", "least_change_taken_as_resolved": "0.45 eV"}, "hole barrier": {"bar": "missed, with an error of 0.23 eV in a change of contact in spectra, against 0.20 for predicting no change, though it met the bar in devices and, over all the spectra, for a change of channel", "least_change_taken_as_resolved": "0.45 eV"}}, "failed": {"a barrier's change between two contacts, against spectra": "an error in a change of 0.23 eV, against a bar of 0.40 and 0.20 for predicting no change, though it beat that against devices"}}, "limits": "This is an ideal, clean and static contact to an undoped sheet, unlike a metal that is evaporated straight onto one. The free sheet's edges are moved rigidly, which leaves out the contact's screening of the gap and the mixing of their states. Barriers read from transistors can be far lower. Only pure Fe, Co and Ni have spin, and no charge density wave is looked for, though a contact's free top layer can relax into one. The sheet can shift one thin slab's work function by up to about 0.3 eV.", "definitions": "The electron barrier is the sheet's conduction edge less the Fermi level, and the hole barrier the Fermi level less its valence edge. The spacing is between the two facing planes of atoms. The work of separation parts the two without letting either relax.", "free_sheet": {"structure": "β", "lattice_A": [3.604, 3.604], "ionisation_energy_eV": 7.379, "electron_affinity_eV": 4.498}, "values": {"electron_barrier_eV": 0.193, "hole_barrier_eV": 2.688, "work_function_of_slab_underside_eV": 4.212, "vacuum_level_change_on_adding_sheet_eV": 0.527, "rigid_work_of_separation_J_per_m2": 0.288, "spacing_between_outer_planes_A": 3.472}, "cells": [{"contact_thickness": "4 planes", "contact_strains": [0.0263, -0.0144], "area_A2": 112.46, "weight": 0.5, "values": {"electron_barrier_eV": 0.194, "hole_barrier_eV": 2.687, "work_function_of_slab_underside_eV": 4.17, "vacuum_level_change_on_adding_sheet_eV": 0.571, "rigid_work_of_separation_J_per_m2": 0.291, "spacing_between_outer_planes_A": 3.482}, "largest_force_eV_per_A": 0.029, "structure_from_learned_potential": {"cell_A": [[0.0, 6.242, 0.0], [-18.018, 0.0, 0.0], [0.0, 0.0, 32.379]], "symbols": ["Zr", "Zr", "N", "N", "Cl", "Cl", "Zr", "Zr", "N", "N", "Cl", "Cl", "Zr", "Zr", "N", "N", "Cl", "Cl", "Zr", "Zr", "N", "N", "Cl", "Cl", "Zr", "Zr", "N", "N", "Cl", "Cl", "Zr", "Zr", "N", "N", "Cl", "Cl", "Zr", "Zr", "N", "N", "Cl", "Cl", "Zr", "Zr", "N", "N", "Cl", "Cl", "Zr", "Zr", "N", "N", "Cl", "Cl", "Zr", "Zr", "N", "N", "Cl", "Cl", "Sn", "Sn", "Sn", "Sn", "Sn", "Sn", "Sn", "Sn", "Sn", "Sn", "Sn", "Sn", "Sn", "Sn", "Sn", "Sn", "Sn", "Sn", "Sn", "Sn", "Sn", "Sn", "Sn", "Sn", "Sn", "Sn", "Sn", "Sn", "Sn", "Sn", "Sn", "Sn", "Sn", "Sn", "Sn", "Sn", "Sn", "Sn", "Sn", "Sn", "Sn", "Sn", "Sn", "Sn", "Sn", "Sn", "Sn", "Sn"], "positions_A": [[-27.582, 3.114, 23.578], [-25.783, 4.153, 20.965], [-27.584, 3.113, 21.394], [-25.781, 4.153, 23.117], [-27.585, 5.194, 25.378], [-27.589, 5.194, 19.12], [-29.384, 6.235, 23.579], [-27.584, 7.275, 20.965], [-29.385, 6.234, 21.395], [-27.583, 7.274, 23.118], [-29.387, 8.314, 25.379], [-29.384, 8.317, 19.12], [-23.979, 3.114, 23.577], [-22.178, 4.153, 20.964], [-23.98, 3.113, 21.393], [-22.178, 4.153, 23.116], [-23.982, 5.193, 25.376], [-23.981, 5.196, 19.121], [-25.78, 6.235, 23.577], [-23.98, 7.274, 20.964], [-25.782, 6.233, 21.393], [-23.979, 7.273, 23.116], [-25.783, 8.314, 25.377], [-25.781, 8.314, 19.12], [-20.376, 3.114, 23.577], [-18.574, 4.154, 20.965], [-20.376, 3.113, 21.393], [-18.574, 4.153, 23.118], [-20.38, 5.194, 25.377], [-20.372, 5.194, 19.118], [-22.177, 6.235, 23.576], [-20.377, 7.274, 20.964], [-22.177, 6.233, 21.392], [-20.376, 7.274, 23.117], [-22.181, 8.314, 25.376], [-22.181, 8.314, 19.119], [-16.772, 3.114, 23.579], [-14.971, 4.154, 20.968], [-16.772, 3.112, 21.396], [-14.97, 4.153, 23.12], [-16.776, 5.194, 25.379], [-16.77, 5.194, 19.123], [-18.574, 6.235, 23.578], [-16.773, 7.274, 20.967], [-18.574, 6.234, 21.394], [-16.772, 7.274, 23.119], [-18.578, 8.314, 25.378], [-18.577, 8.317, 19.12], [-13.168, 3.115, 23.579], [-11.368, 4.154, 20.966], [-13.168, 3.113, 21.396], [-11.366, 4.153, 23.119], [-13.171, 5.194, 25.379], [-13.172, 5.194, 19.122], [-14.97, 6.235, 23.58], [-13.17, 7.274, 20.967], [-14.97, 6.234, 21.397], [-13.168, 7.274, 23.119], [-14.974, 8.315, 25.379], [-14.971, 8.315, 19.123], [-12.017, 3.481, 15.668], [-6.01, 3.479, 15.671], [-0.003, 3.48, 15.667], [-12.014, 0.353, 15.671], [-6.01, 0.372, 15.665], [-0.007, 0.35, 15.674], [-3.007, 3.469, 15.651], [-15.019, 3.491, 15.657], [-9.015, 3.47, 15.653], [-3.007, 0.356, 15.652], [-15.02, 0.356, 15.653], [-9.014, 0.358, 15.653], [-15.015, 1.562, 12.876], [-9.009, 1.562, 12.876], [-3.003, 1.562, 12.876], [-15.015, 4.683, 12.876], [-9.009, 4.683, 12.876], [-3.003, 4.683, 12.876], [-6.006, 2.342, 12.876], [-18.018, 2.342, 12.876], [-12.012, 2.342, 12.876], [-6.006, 5.463, 12.876], [-18.018, 5.463, 12.876], [-12.012, 5.463, 12.876], [-0.0, 0.003, 9.895], [-12.012, 0.003, 9.895], [-6.006, 0.003, 9.895], [-0.0, 3.124, 9.895], [-12.012, 3.124, 9.895], [-6.006, 3.124, 9.895], [-9.009, 0.783, 9.894], [-3.003, 0.783, 9.894], [-15.015, 0.783, 9.894], [-9.009, 3.904, 9.894], [-3.003, 3.904, 9.894], [-15.015, 3.904, 9.894], [-3.004, 4.686, 7.001], [-15.016, 4.686, 7.001], [-9.01, 4.686, 7.001], [-3.004, 1.565, 7.001], [-15.016, 1.565, 7.001], [-9.01, 1.565, 7.001], [-12.012, 5.466, 7.0], [-6.006, 5.466, 7.0], [0.0, 5.466, 7.0], [-12.012, 2.345, 7.0], [-6.006, 2.345, 7.0], [0.0, 2.345, 7.0]]}, "structure_after_dft": {"cell_A": [[0.0, 6.242, 0.0], [-18.018, 0.0, 0.0], [0.0, 0.0, 32.379]], "symbols": ["Zr", "Zr", "N", "N", "Cl", "Cl", "Zr", "Zr", "N", "N", "Cl", "Cl", "Zr", "Zr", "N", "N", "Cl", "Cl", "Zr", "Zr", "N", "N", "Cl", "Cl", "Zr", "Zr", "N", "N", "Cl", "Cl", "Zr", "Zr", "N", "N", "Cl", "Cl", "Zr", "Zr", "N", "N", "Cl", "Cl", "Zr", "Zr", "N", "N", "Cl", "Cl", "Zr", "Zr", "N", "N", "Cl", "Cl", "Zr", "Zr", "N", "N", "Cl", "Cl", "Sn", "Sn", "Sn", "Sn", "Sn", "Sn", "Sn", "Sn", "Sn", "Sn", "Sn", "Sn", "Sn", "Sn", "Sn", "Sn", "Sn", "Sn", "Sn", "Sn", "Sn", "Sn", "Sn", "Sn", "Sn", "Sn", "Sn", "Sn", "Sn", "Sn", "Sn", "Sn", "Sn", "Sn", "Sn", "Sn", "Sn", "Sn", "Sn", "Sn", "Sn", "Sn", "Sn", "Sn", "Sn", "Sn", "Sn", "Sn"], "positions_A": [[-27.584, 3.111, 23.563], [-25.782, 4.151, 20.953], [-27.583, 3.111, 21.39], [-25.782, 4.151, 23.111], [-27.584, 5.192, 25.367], [-27.586, 5.186, 19.123], [-29.386, 6.231, 23.563], [-27.583, 7.272, 20.952], [-29.385, 6.231, 21.388], [-27.584, 7.272, 23.111], [-29.386, 8.312, 25.367], [-29.382, 8.312, 19.123], [-23.98, 3.111, 23.563], [-22.177, 4.151, 20.953], [-23.98, 3.111, 21.389], [-22.178, 4.151, 23.111], [-23.98, 5.192, 25.368], [-23.98, 5.193, 19.123], [-25.782, 6.232, 23.563], [-23.98, 7.273, 20.953], [-25.782, 6.232, 21.389], [-23.98, 7.272, 23.111], [-25.782, 8.313, 25.368], [-25.78, 8.31, 19.122], [-20.376, 3.111, 23.563], [-18.574, 4.151, 20.952], [-20.376, 3.111, 21.39], [-18.574, 4.151, 23.111], [-20.376, 5.192, 25.367], [-20.374, 5.187, 19.123], [-22.178, 6.232, 23.563], [-20.376, 7.272, 20.952], [-22.178, 6.232, 21.389], [-20.376, 7.272, 23.111], [-22.178, 8.313, 25.368], [-22.18, 8.31, 19.122], [-16.772, 3.11, 23.563], [-14.97, 4.151, 20.952], [-16.772, 3.11, 21.388], [-14.971, 4.151, 23.11], [-16.772, 5.191, 25.367], [-16.771, 5.189, 19.121], [-18.574, 6.231, 23.563], [-16.772, 7.271, 20.952], [-18.574, 6.231, 21.388], [-16.772, 7.272, 23.11], [-18.574, 8.312, 25.367], [-18.577, 8.312, 19.123], [-13.169, 3.11, 23.563], [-11.367, 4.151, 20.952], [-13.169, 3.11, 21.388], [-11.367, 4.151, 23.111], [-13.169, 5.191, 25.367], [-13.171, 5.189, 19.121], [-14.971, 6.231, 23.563], [-13.168, 7.271, 20.952], [-14.971, 6.231, 21.389], [-13.169, 7.272, 23.11], [-14.97, 8.312, 25.367], [-14.97, 8.306, 19.123], [-12.011, 3.638, 15.648], [-6.006, 3.619, 15.653], [-0.002, 3.636, 15.649], [-12.014, 0.511, 15.649], [-6.008, 0.513, 15.647], [-0.001, 0.506, 15.65], [-3.002, 3.328, 15.63], [-15.016, 3.336, 15.632], [-9.011, 3.329, 15.631], [-3.007, 0.212, 15.629], [-15.016, 0.205, 15.631], [-9.008, 0.214, 15.629], [-15.015, 1.562, 12.915], [-9.009, 1.562, 12.915], [-3.003, 1.562, 12.915], [-15.015, 4.683, 12.915], [-9.009, 4.683, 12.915], [-3.003, 4.683, 12.915], [-6.006, 2.342, 12.915], [-18.018, 2.342, 12.915], [-12.012, 2.342, 12.915], [-6.006, 5.463, 12.915], [-18.018, 5.463, 12.915], [-12.012, 5.463, 12.915], [-0.0, 0.003, 9.894], [-12.012, 0.003, 9.894], [-6.006, 0.003, 9.894], [-0.0, 3.124, 9.894], [-12.012, 3.124, 9.894], [-6.006, 3.124, 9.894], [-9.009, 0.783, 9.894], [-3.003, 0.783, 9.894], [-15.015, 0.783, 9.894], [-9.009, 3.904, 9.894], [-3.003, 3.904, 9.894], [-15.015, 3.904, 9.894], [-3.004, 4.686, 7.018], [-15.016, 4.686, 7.018], [-9.01, 4.686, 7.018], [-3.004, 1.565, 7.018], [-15.016, 1.565, 7.018], [-9.01, 1.565, 7.018], [-12.012, 5.466, 7.018], [-6.006, 5.466, 7.018], [0.0, 5.466, 7.018], [-12.012, 2.345, 7.018], [-6.006, 2.345, 7.018], [0.0, 2.345, 7.018]]}}, {"contact_thickness": "5 planes", "contact_strains": [0.0263, -0.0144], "area_A2": 112.46, "weight": 0.5, "values": {"electron_barrier_eV": 0.192, "hole_barrier_eV": 2.689, "work_function_of_slab_underside_eV": 4.254, "vacuum_level_change_on_adding_sheet_eV": 0.483, "rigid_work_of_separation_J_per_m2": 0.286, "spacing_between_outer_planes_A": 3.462}, "largest_force_eV_per_A": 0.029, "structure_from_learned_potential": {"cell_A": [[0.0, 6.242, 0.0], [-18.018, 0.0, 0.0], [0.0, 0.0, 35.308]], "symbols": ["Zr", "Zr", "N", "N", "Cl", "Cl", "Zr", "Zr", "N", "N", "Cl", "Cl", "Zr", "Zr", "N", "N", "Cl", "Cl", "Zr", "Zr", "N", "N", "Cl", "Cl", "Zr", "Zr", "N", "N", "Cl", "Cl", "Zr", "Zr", "N", "N", "Cl", "Cl", "Zr", "Zr", "N", "N", "Cl", "Cl", "Zr", "Zr", "N", "N", "Cl", "Cl", "Zr", "Zr", "N", "N", "Cl", "Cl", "Zr", "Zr", "N", "N", "Cl", "Cl", "Sn", "Sn", "Sn", "Sn", "Sn", "Sn", "Sn", "Sn", "Sn", "Sn", "Sn", "Sn", "Sn", "Sn", "Sn", "Sn", "Sn", "Sn", "Sn", "Sn", "Sn", "Sn", "Sn", "Sn", "Sn", "Sn", "Sn", "Sn", "Sn", "Sn", "Sn", "Sn", "Sn", "Sn", "Sn", "Sn", "Sn", "Sn", "Sn", "Sn", "Sn", "Sn", "Sn", "Sn", "Sn", "Sn", "Sn", "Sn", "Sn", "Sn", "Sn", "Sn", "Sn", "Sn", "Sn", "Sn", "Sn", "Sn", "Sn", "Sn"], "positions_A": [[-27.599, 3.113, 26.507], [-25.8, 4.152, 23.894], [-27.601, 3.111, 24.323], [-25.798, 4.152, 26.046], [-27.602, 5.193, 28.307], [-27.606, 5.192, 22.047], [-29.401, 6.234, 26.508], [-27.601, 7.273, 23.894], [-29.402, 6.233, 24.324], [-27.599, 7.273, 26.046], [-29.403, 8.314, 28.308], [-29.401, 8.315, 22.048], [-23.996, 3.113, 26.505], [-22.195, 4.152, 23.893], [-23.996, 3.112, 24.321], [-22.194, 4.152, 26.045], [-23.999, 5.193, 28.305], [-23.998, 5.195, 22.049], [-25.797, 6.234, 26.506], [-23.998, 7.273, 23.893], [-25.799, 6.232, 24.322], [-23.996, 7.273, 26.045], [-25.8, 8.314, 28.306], [-25.798, 8.313, 22.048], [-20.392, 3.113, 26.506], [-18.591, 4.153, 23.894], [-20.392, 3.112, 24.322], [-18.591, 4.153, 26.046], [-20.397, 5.193, 28.306], [-20.388, 5.193, 22.045], [-22.195, 6.234, 26.505], [-20.394, 7.273, 23.893], [-22.195, 6.231, 24.321], [-20.394, 7.273, 26.046], [-22.198, 8.314, 28.306], [-22.197, 8.312, 22.047], [-16.789, 3.113, 26.508], [-14.988, 4.153, 23.897], [-16.789, 3.111, 24.324], [-14.988, 4.152, 26.049], [-16.793, 5.193, 28.308], [-16.787, 5.192, 22.051], [-18.591, 6.234, 26.507], [-16.79, 7.273, 23.896], [-18.591, 6.233, 24.323], [-16.79, 7.273, 26.048], [-18.595, 8.314, 28.307], [-18.594, 8.315, 22.048], [-13.185, 3.113, 26.508], [-11.385, 4.153, 23.895], [-13.186, 3.111, 24.325], [-11.384, 4.152, 26.048], [-13.188, 5.193, 28.308], [-13.189, 5.192, 22.05], [-14.987, 6.234, 26.509], [-13.187, 7.273, 23.896], [-14.987, 6.233, 24.326], [-13.185, 7.273, 26.048], [-14.991, 8.314, 28.308], [-14.988, 8.313, 22.051], [-12.017, 3.442, 18.611], [-6.01, 3.441, 18.613], [-0.003, 3.441, 18.611], [-12.011, 0.314, 18.615], [-6.008, 0.335, 18.608], [-0.007, 0.311, 18.618], [-3.007, 3.456, 18.582], [-15.018, 3.483, 18.59], [-9.014, 3.459, 18.585], [-3.006, 0.343, 18.583], [-15.018, 0.349, 18.587], [-9.012, 0.346, 18.584], [-15.015, 1.562, 15.813], [-9.009, 1.562, 15.813], [-3.003, 1.562, 15.813], [-15.015, 4.683, 15.813], [-9.009, 4.683, 15.813], [-3.003, 4.683, 15.813], [-6.006, 2.342, 15.812], [-18.018, 2.342, 15.812], [-12.012, 2.342, 15.812], [-6.006, 5.463, 15.812], [-18.018, 5.463, 15.812], [-12.012, 5.463, 15.812], [-0.0, 0.003, 12.84], [-12.012, 0.003, 12.84], [-6.006, 0.003, 12.84], [-0.0, 3.124, 12.84], [-12.012, 3.124, 12.84], [-6.006, 3.124, 12.84], [-9.009, 0.783, 12.839], [-3.003, 0.783, 12.839], [-15.015, 0.783, 12.839], [-9.009, 3.904, 12.839], [-3.003, 3.904, 12.839], [-15.015, 3.904, 12.839], [-3.004, 4.686, 9.897], [-15.016, 4.686, 9.897], [-9.01, 4.686, 9.897], [-3.004, 1.565, 9.897], [-15.016, 1.565, 9.897], [-9.01, 1.565, 9.897], [-12.012, 5.466, 9.897], [-6.006, 5.466, 9.897], [0.0, 5.466, 9.897], [-12.012, 2.345, 9.897], [-6.006, 2.345, 9.897], [0.0, 2.345, 9.897], [-6.007, 3.127, 7.001], [-0.001, 3.127, 7.001], [-12.013, 3.127, 7.001], [-6.007, 0.006, 7.001], [-0.001, 0.006, 7.001], [-12.013, 0.006, 7.001], [-15.015, 3.907, 7.0], [-9.009, 3.907, 7.0], [-3.003, 3.907, 7.0], [-15.015, 0.786, 7.0], [-9.009, 0.786, 7.0], [-3.003, 0.786, 7.0]]}, "structure_after_dft": {"cell_A": [[0.0, 6.242, 0.0], [-18.018, 0.0, 0.0], [0.0, 0.0, 35.308]], "symbols": ["Zr", "Zr", "N", "N", "Cl", "Cl", "Zr", "Zr", "N", "N", "Cl", "Cl", "Zr", "Zr", "N", "N", "Cl", "Cl", "Zr", "Zr", "N", "N", "Cl", "Cl", "Zr", "Zr", "N", "N", "Cl", "Cl", "Zr", "Zr", "N", "N", "Cl", "Cl", "Zr", "Zr", "N", "N", "Cl", "Cl", "Zr", "Zr", "N", "N", "Cl", "Cl", "Zr", "Zr", "N", "N", "Cl", "Cl", "Zr", "Zr", "N", "N", "Cl", "Cl", "Sn", "Sn", "Sn", "Sn", "Sn", "Sn", "Sn", "Sn", "Sn", "Sn", "Sn", "Sn", "Sn", "Sn", "Sn", "Sn", "Sn", "Sn", "Sn", "Sn", "Sn", "Sn", "Sn", "Sn", "Sn", "Sn", "Sn", "Sn", "Sn", "Sn", "Sn", "Sn", "Sn", "Sn", "Sn", "Sn", "Sn", "Sn", "Sn", "Sn", "Sn", "Sn", "Sn", "Sn", "Sn", "Sn", "Sn", "Sn", "Sn", "Sn", "Sn", "Sn", "Sn", "Sn", "Sn", "Sn", "Sn", "Sn", "Sn", "Sn"], "positions_A": [[-27.602, 3.109, 26.5], [-25.8, 4.149, 23.889], [-27.601, 3.109, 24.326], [-25.8, 4.15, 26.048], [-27.601, 5.19, 28.304], [-27.604, 5.187, 22.061], [-29.403, 6.23, 26.5], [-27.601, 7.271, 23.889], [-29.404, 6.23, 24.326], [-27.601, 7.271, 26.048], [-29.403, 8.311, 28.304], [-29.401, 8.31, 22.062], [-23.998, 3.109, 26.5], [-22.196, 4.149, 23.889], [-23.998, 3.109, 24.326], [-22.196, 4.15, 26.048], [-23.998, 5.19, 28.304], [-23.998, 5.189, 22.062], [-25.8, 6.23, 26.5], [-23.998, 7.271, 23.889], [-25.8, 6.23, 24.326], [-23.998, 7.271, 26.048], [-25.8, 8.311, 28.304], [-25.798, 8.308, 22.059], [-20.394, 3.109, 26.5], [-18.592, 4.15, 23.89], [-20.395, 3.109, 24.326], [-18.592, 4.15, 26.048], [-20.394, 5.19, 28.304], [-20.392, 5.186, 22.061], [-22.196, 6.23, 26.5], [-20.394, 7.27, 23.889], [-22.196, 6.23, 24.326], [-20.394, 7.271, 26.048], [-22.196, 8.311, 28.304], [-22.198, 8.308, 22.06], [-16.791, 3.109, 26.5], [-14.989, 4.15, 23.89], [-16.791, 3.109, 24.326], [-14.989, 4.15, 26.048], [-16.791, 5.19, 28.304], [-16.789, 5.188, 22.061], [-18.593, 6.23, 26.5], [-16.79, 7.27, 23.89], [-18.592, 6.23, 24.326], [-16.791, 7.27, 26.048], [-18.592, 8.311, 28.304], [-18.594, 8.31, 22.062], [-13.187, 3.109, 26.5], [-11.385, 4.15, 23.889], [-13.187, 3.109, 24.326], [-11.386, 4.15, 26.048], [-13.187, 5.19, 28.304], [-13.189, 5.188, 22.061], [-14.989, 6.23, 26.5], [-13.187, 7.27, 23.89], [-14.989, 6.23, 24.327], [-13.187, 7.27, 26.048], [-14.989, 8.311, 28.304], [-14.989, 8.307, 22.061], [-12.016, 3.406, 18.611], [-6.007, 3.4, 18.615], [0.001, 3.406, 18.611], [-12.012, 0.278, 18.614], [-6.007, 0.294, 18.609], [-0.003, 0.277, 18.615], [-3.006, 3.525, 18.584], [-15.016, 3.54, 18.59], [-9.009, 3.526, 18.584], [-3.002, 0.409, 18.585], [-15.016, 0.408, 18.586], [-9.012, 0.411, 18.586], [-15.015, 1.562, 15.787], [-9.009, 1.562, 15.787], [-3.003, 1.562, 15.787], [-15.015, 4.683, 15.787], [-9.009, 4.683, 15.787], [-3.003, 4.683, 15.787], [-6.006, 2.342, 15.787], [-18.018, 2.342, 15.787], [-12.012, 2.342, 15.787], [-6.006, 5.463, 15.787], [-18.018, 5.463, 15.787], [-12.012, 5.463, 15.787], [-0.0, 0.003, 12.843], [-12.012, 0.003, 12.843], [-6.006, 0.003, 12.843], [-0.0, 3.124, 12.843], [-12.012, 3.124, 12.843], [-6.006, 3.124, 12.843], [-9.009, 0.783, 12.843], [-3.003, 0.783, 12.843], [-15.015, 0.783, 12.843], [-9.009, 3.904, 12.843], [-3.003, 3.904, 12.843], [-15.015, 3.904, 12.843], [-3.004, 4.686, 9.909], [-15.016, 4.686, 9.909], [-9.01, 4.686, 9.909], [-3.004, 1.565, 9.909], [-15.016, 1.565, 9.909], [-9.01, 1.565, 9.909], [-12.012, 5.466, 9.908], [-6.006, 5.466, 9.908], [0.0, 5.466, 9.908], [-12.012, 2.345, 9.908], [-6.006, 2.345, 9.908], [0.0, 2.345, 9.908], [-6.007, 3.127, 7.006], [-0.001, 3.127, 7.006], [-12.013, 3.127, 7.006], [-6.007, 0.006, 7.006], [-0.001, 0.006, 7.006], [-12.013, 0.006, 7.006], [-15.015, 3.907, 7.005], [-9.009, 3.907, 7.005], [-3.003, 3.907, 7.005], [-15.015, 0.786, 7.005], [-9.009, 0.786, 7.005], [-3.003, 0.786, 7.005]]}}], "notes_on_the_results": {"notes": ["in the slab's own method the sheet's conduction edge lies at −0.06 eV from the Fermi level, so with 0.1 eV of smearing electrons enter that band and hold the Fermi level there; the electron barrier uses HSE06's edge with its spin–orbit shift, which lies at +0.26 eV from that one"]}, "run_times": ["starting structure from the learned potential PET-MAD, 2 runs (108 to 120 atoms): 82 to 112 s each on 16 vCPUs (AMD EPYC).", "r²SCAN+rVV10 relaxation in our DFT code, 2 runs (108 to 120 atoms): 437 to 665 s each on 60 vCPUs (AMD EPYC, Intel Xeon).", "r²SCAN+rVV10 single point in our DFT code, 2 runs (108 to 120 atoms): 154 to 324 s each on 60 vCPUs (AMD EPYC, Intel Xeon).", "r²SCAN+rVV10 single points on the whole and its two parts in our DFT code, 2 runs (108 to 120 atoms): 205 to 255 s each on 60 vCPUs (AMD EPYC)."]}